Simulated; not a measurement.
{"material": "Pt(001) on ZnO(11−20) (wurtzite structure)", "family": "metal films on oxides and halides", "design": {"metal": "Pt(001)", "substrate": "ZnO(11-20)"}, "interface": "Pt(001) on ZnO(11−20) (wurtzite structure)", "metal_structure": "fcc", "model": "A clean film on a clean face, at 0 K. It is strained to a common cell with at least six of its atoms to a layer, and never to a smaller one or a multiple of that, even where the two lattices match, so it usually meets the face at many different sites. The work of adhesion is the work to part them, or twice the metal's surface energy if that is less. The contact angle follows from it by the Young–Dupré equation.", "method": "r²SCAN+rVV10 with PAW at 450 eV, in the DFT code. The learned potential PET-MAD searched for the face's reconstruction and the film's placing, and DFT relaxed the lowest that it found, with the ceramic's lower half held and the film's outer layers rigid. There is no dipole correction. Each material's crystal and surface energy, and an insulator's band edges, were calculated once beforehand, and aren't among this design's timed runs.", "check_against_measurements": {"summary": "The work of adhesion was compared with published wetting, mostly read at second hand (Harding 1970, Ogino 1973, Li 1992, Gladkikh 2015, and others). Nearly all is of liquid drops, whose works were divided by 0.78, the median ratio of the liquids' measured tensions to the calculated surface energies. On 46 pairs, changes were 0.73 J/m² off, against 0.84 for predicting none, but changes of substrate alone were no better than predicting none, and Fe, Co and Ni on silica came out about 1 J/m² too low. So the least change is supported only for a change of metal. A single contact angle, fitted to all pairs, does better, at 0.60. Pairs that reacted in the laboratory were left out, though some are allowed here, such as Ti on MgO. The angle was not scored, and the height and the barrier are unchecked. Three pairs that were found later, on Y₂O₃ and BaTiO₃, were missed by 0.4 to 0.6 J/m², and leave those figures nearly as they are. Only 16 of the listed crystals were compared, so the rest are unchecked, as are films of Sb, Bi and compounds.", "properties": {"work of adhesion": {"bar": "missed, with an error in a change of 0.73 J/m² where at most 0.45 was allowed, and 73% of signs right where 80% were needed", "least_change_taken_as_resolved": "0.8 J/m²"}}, "failed": {"a work of adhesion's change between two substrates": "an error in a change of 0.68 J/m², against a bar of 0.45 and 0.60 for predicting no change"}}, "known_limit": "The work to part is the strained film's, while the metal's surface energy is the unstrained one. The contact angle, the cap on the work of adhesion and any interface energy therefore mix the two, and may be biased where the strain changes the film's area by over 5%, as it does in this cell. The size of that bias wasn't calculated.", "warnings": ["A barrier below about 1 eV may be no barrier at all, since r²SCAN's Fermi level stops near its own conduction edge, which lies up to 0.8 eV below HSE06's."], "work_of_adhesion_J_per_m2": 1.68, "work_to_part_J_per_m2": 1.68, "work_to_part_before_sides_relax_J_per_m2": 2.26, "work_to_part_by_PET_MAD_J_per_m2": 1.2, "given_back_as_sides_relax_J_per_m2": {"film": 0.23, "ceramic": 0.35}, "contact_angle_degrees": 109, "metal_surface_energy_J_per_m2": 2.5, "ceramic_surface_energy_mean_of_both_faces_J_per_m2": 1.36, "first_layer_above_highest_ceramic_atom_angstrom": 2.07, "first_layer_to_nearest_ceramic_atom": {"Pt–Zn": {"least_angstrom": 2.44, "mean_angstrom": 2.64, "film_atoms": 14, "film_atoms_near_the_least": 11, "near_means_within_angstrom": 0.35}, "Pt–O": {"least_angstrom": 2.14, "mean_angstrom": 2.64, "film_atoms": 14, "film_atoms_near_the_least": 7, "near_means_within_angstrom": 0.35}}, "in_the_top_angstrom_of_a_cell_of_the_bare_face": "2 O and 2 Zn", "area_angstrom2": 116.1, "film_principal_strains": [0.0695, 0.0062], "angle_as_laid_between_film_shortest_in_plane_bond_and_face_shortest_repeat_degrees": 0.0, "k_mesh": [5, 2, 1], "electron_barrier_with_HSE06_edges_eV": 0.42, "ceramic_HSE06_gap_on_its_mesh_eV": 2.56, "barrier_range_over_the_middle_atoms_eV": 0.3, "barrier_definition": "The bulk's HSE06 conduction edge, lined up on the electrostatic potential at the slab's middle atoms, less the slab's r²SCAN+rVV10 Fermi level. The range is the span of those atoms' line-ups. That span is between single sites of a thin, relaxed slab, and isn't the mean's error. In 173 test designs the innermost atoms alone moved the mean by at most about 0.25 eV.", "bulk_HSE06_and_r2SCAN_edges_seconds_on_16_CPUs": 14, "structure_relaxed_by_PET_MAD": {"cell_angstrom": [[-5.586, 0.0, 0.0], [0.0, -20.782, 0.0], [0.0, 0.0, 26.911]], "elements": ["Zn", "Zn", "Zn", "Zn", "Zn", "Zn", "Zn", "Zn", "O", "O", "O", "O", "O", "O", "O", "O", "Zn", "Zn", "Zn", "Zn", "Zn", "Zn", "Zn", "Zn", "O", "O", "O", "O", "O", "O", "O", "O", "Zn", "Zn", "Zn", "Zn", "Zn", "Zn", "Zn", "Zn", "O", "O", "O", "O", "O", "O", "O", "O", "Zn", "Zn", "Zn", "Zn", "O", "O", "O", "O", "Zn", "Zn", "Zn", "Zn", "O", "O", "O", "O", "Zn", "Zn", "Zn", "Zn", "O", "O", "O", "O", "Zn", "Zn", "Zn", "Zn", "O", "O", "O", "O", "Zn", "Zn", "Zn", "Zn", "Zn", "Zn", "Zn", "Zn", "O", "O", "O", "O", "O", "O", "O", "O", "Pt", "Pt", "Pt", "Pt", "Pt", "Pt", "Pt", "Pt", "Pt", "Pt", "Pt", "Pt", "Pt", "Pt", "Pt", "Pt", "Pt", "Pt", "Pt", "Pt", "Pt", "Pt", "Pt", "Pt", "Pt", "Pt", "Pt", "Pt", "Pt", "Pt", "Pt", "Pt", "Pt", "Pt", "Pt", "Pt", "Pt", "Pt", "Pt", "Pt", "Pt", "Pt", "Pt", "Pt", "Pt", "Pt", "Pt", "Pt", "Pt", "Pt", "Pt", "Pt", "Pt", "Pt", "Pt", "Pt"], "positions_angstrom": [[-3.511, -10.504, 5.737], [-3.511, -5.309, 5.737], [-3.511, -0.114, 5.737], [-3.511, -15.7, 5.737], [-2.074, -13.102, 5.732], [-2.074, -7.906, 5.732], [-2.074, -2.711, 5.732], [-2.074, -18.298, 5.732], [-3.763, -12.332, 5.5], [-3.763, -7.137, 5.5], [-3.763, -1.941, 5.5], [-3.763, -17.528, 5.5], [-1.825, -14.929, 5.5], [-1.825, -9.733, 5.5], [-1.825, -4.538, 5.5], [-1.825, -20.124, 5.5], [-0.907, -10.369, 7.08], [-0.907, -5.173, 7.08], [-0.907, -20.76, 7.08], [-0.907, -15.564, 7.08], [-4.68, -12.966, 7.082], [-4.68, -7.77, 7.082], [-4.68, -2.575, 7.082], [-4.68, -18.161, 7.082], [-0.948, -12.341, 7.118], [-0.948, -7.146, 7.118], [-0.948, -1.95, 7.118], [-0.948, -17.537, 7.118], [-4.639, -14.938, 7.119], [-4.639, -9.743, 7.119], [-4.639, -4.547, 7.119], [-4.639, -20.134, 7.119], [-3.724, -10.393, 8.748], [-3.724, -5.197, 8.748], [-3.724, -0.002, 8.748], [-3.724, -15.588, 8.748], [-1.862, -12.991, 8.748], [-1.862, -7.795, 8.748], [-1.862, -2.6, 8.748], [-1.862, -18.186, 8.748], [-3.724, -12.364, 8.748], [-3.724, -7.169, 8.748], [-3.724, -1.973, 8.748], [-3.724, -17.56, 8.748], [-1.862, -14.962, 8.748], [-1.862, -9.767, 8.748], [-1.862, -4.571, 8.748], [-1.862, -20.158, 8.748], [-0.923, -10.386, 10.352], [-0.942, -5.18, 10.38], [-0.916, -0.042, 10.323], [-0.903, -15.581, 10.325], [-0.947, -12.376, 10.385], [-0.947, -7.169, 10.385], [-0.949, -2.003, 10.394], [-0.924, -17.546, 10.35], [-4.667, -12.988, 10.339], [-4.656, -7.771, 10.373], [-4.664, -2.62, 10.35], [-4.666, -18.209, 10.326], [-4.628, -14.965, 10.384], [-4.642, -9.766, 10.38], [-4.644, -4.594, 10.391], [-4.651, -20.168, 10.369], [-3.698, -10.416, 11.984], [-3.707, -5.14, 12.047], [-3.697, -20.794, 11.975], [-3.69, -15.626, 11.977], [-3.734, -12.397, 11.982], [-3.734, -7.125, 12.008], [-3.76, -1.967, 11.969], [-3.735, -17.592, 11.959], [-1.883, -13.043, 11.988], [-1.884, -7.775, 12.012], [-1.892, -2.541, 12.06], [-1.874, -18.183, 11.931], [-1.825, -15.02, 11.986], [-1.853, -9.759, 11.985], [-1.845, -4.517, 12.018], [-1.859, -20.134, 11.904], [-0.934, -10.42, 13.559], [-0.919, -5.063, 13.638], [-0.906, 0.277, 13.524], [-0.898, -15.762, 13.513], [-4.669, -13.099, 13.526], [-4.642, -7.746, 13.614], [-4.742, -2.358, 13.6], [-4.578, -18.251, 13.548], [-0.932, -12.384, 13.556], [-0.909, -7.052, 13.548], [-1.018, -1.755, 13.629], [-0.917, -17.747, 13.591], [-4.629, -15.069, 13.596], [-4.668, -9.714, 13.526], [-4.662, -4.371, 13.584], [-4.553, -20.272, 13.648], [-7.057, -27.585, 15.605], [-6.958, -24.608, 15.809], [-7.073, -21.666, 15.645], [-6.98, -18.697, 15.58], [-6.978, -15.568, 15.894], [-7.02, -12.807, 15.601], [-6.962, -30.434, 15.847], [-9.785, -27.521, 15.835], [-9.683, -24.658, 15.605], [-9.785, -21.588, 15.605], [-9.702, -18.545, 15.918], [-9.711, -15.742, 15.612], [-9.753, -12.608, 15.865], [-9.689, -30.613, 15.581], [-8.386, -28.972, 17.596], [-8.33, -26.048, 17.591], [-8.483, -23.083, 17.51], [-8.259, -20.13, 17.514], [-8.391, -17.044, 17.608], [-8.344, -14.058, 17.603], [-8.374, -11.107, 17.595], [-5.57, -28.976, 17.606], [-5.566, -26.01, 17.614], [-5.595, -23.028, 17.565], [-5.558, -20.103, 17.57], [-5.596, -17.104, 17.606], [-5.546, -14.113, 17.61], [-5.594, -11.15, 17.6], [-6.969, -27.471, 19.448], [-6.969, -24.502, 19.448], [-6.969, -21.533, 19.448], [-6.969, -18.564, 19.448], [-6.969, -15.596, 19.448], [-6.969, -12.627, 19.448], [-6.969, -30.44, 19.448], [-9.762, -27.471, 19.448], [-9.762, -24.502, 19.448], [-9.762, -21.533, 19.448], [-9.762, -18.564, 19.448], [-9.762, -15.596, 19.448], [-9.762, -12.627, 19.448], [-9.762, -30.44, 19.448], [-8.366, -28.956, 21.411], [-8.366, -25.987, 21.411], [-8.366, -23.018, 21.411], [-8.366, -20.049, 21.411], [-8.366, -17.08, 21.411], [-8.366, -14.111, 21.411], [-8.366, -11.142, 21.411], [-5.573, -28.956, 21.411], [-5.573, -25.987, 21.411], [-5.573, -23.018, 21.411], [-5.573, -20.049, 21.411], [-5.573, -17.08, 21.411], [-5.573, -14.111, 21.411], [-5.573, -11.142, 21.411]]}, "structure_relaxed_by_DFT": {"cell_angstrom": [[-5.586, 0.0, 0.0], [0.0, -20.782, 0.0], [0.0, 0.0, 26.911]], "elements": ["Zn", "Zn", "Zn", "Zn", "Zn", "Zn", "Zn", "Zn", "O", "O", "O", "O", "O", "O", "O", "O", "Zn", "Zn", "Zn", "Zn", "Zn", "Zn", "Zn", "Zn", "O", "O", "O", "O", "O", "O", "O", "O", "Zn", "Zn", "Zn", "Zn", "Zn", "Zn", "Zn", "Zn", "O", "O", "O", "O", "O", "O", "O", "O", "Zn", "Zn", "Zn", "Zn", "O", "O", "O", "O", "Zn", "Zn", "Zn", "Zn", "O", "O", "O", "O", "Zn", "Zn", "Zn", "Zn", "O", "O", "O", "O", "Zn", "Zn", "Zn", "Zn", "O", "O", "O", "O", "Zn", "Zn", "Zn", "Zn", "Zn", "Zn", "Zn", "Zn", "O", "O", "O", "O", "O", "O", "O", "O", "Pt", "Pt", "Pt", "Pt", "Pt", "Pt", "Pt", "Pt", "Pt", "Pt", "Pt", "Pt", "Pt", "Pt", "Pt", "Pt", "Pt", "Pt", "Pt", "Pt", "Pt", "Pt", "Pt", "Pt", "Pt", "Pt", "Pt", "Pt", "Pt", "Pt", "Pt", "Pt", "Pt", "Pt", "Pt", "Pt", "Pt", "Pt", "Pt", "Pt", "Pt", "Pt", "Pt", "Pt", "Pt", "Pt", "Pt", "Pt", "Pt", "Pt", "Pt", "Pt", "Pt", "Pt", "Pt", "Pt"], "positions_angstrom": [[-3.511, -10.504, 5.737], [-3.511, -5.309, 5.737], [-3.511, -0.114, 5.737], [-3.511, -15.7, 5.737], [-2.074, -13.102, 5.732], [-2.074, -7.906, 5.732], [-2.074, -2.711, 5.732], [-2.074, -18.298, 5.732], [-3.763, -12.332, 5.5], [-3.763, -7.137, 5.5], [-3.763, -1.941, 5.5], [-3.763, -17.528, 5.5], [-1.825, -14.929, 5.5], [-1.825, -9.733, 5.5], [-1.825, -4.538, 5.5], [-1.825, -20.124, 5.5], [-0.907, -10.369, 7.08], [-0.907, -5.173, 7.08], [-0.907, -20.76, 7.08], [-0.907, -15.564, 7.08], [-4.68, -12.966, 7.082], [-4.68, -7.77, 7.082], [-4.68, -2.575, 7.082], [-4.68, -18.161, 7.082], [-0.948, -12.341, 7.118], [-0.948, -7.146, 7.118], [-0.948, -1.95, 7.118], [-0.948, -17.537, 7.118], [-4.639, -14.938, 7.119], [-4.639, -9.743, 7.119], [-4.639, -4.547, 7.119], [-4.639, -20.134, 7.119], [-3.724, -10.393, 8.748], [-3.724, -5.197, 8.748], [-3.724, -0.002, 8.748], [-3.724, -15.588, 8.748], [-1.862, -12.991, 8.748], [-1.862, -7.795, 8.748], [-1.862, -2.6, 8.748], [-1.862, -18.186, 8.748], [-3.724, -12.364, 8.748], [-3.724, -7.169, 8.748], [-3.724, -1.973, 8.748], [-3.724, -17.56, 8.748], [-1.862, -14.962, 8.748], [-1.862, -9.767, 8.748], [-1.862, -4.571, 8.748], [-1.862, -20.158, 8.748], [-0.919, -10.387, 10.351], [-0.94, -5.181, 10.38], [-0.916, -0.044, 10.331], [-0.9, -15.587, 10.321], [-0.948, -12.371, 10.367], [-0.946, -7.167, 10.368], [-0.947, -2.0, 10.379], [-0.923, -17.544, 10.334], [-4.672, -12.987, 10.338], [-4.662, -7.776, 10.368], [-4.664, -2.617, 10.357], [-4.671, -18.215, 10.323], [-4.633, -14.958, 10.36], [-4.641, -9.767, 10.367], [-4.648, -4.588, 10.369], [-4.656, -20.166, 10.349], [-3.688, -10.436, 11.968], [-3.705, -5.141, 12.027], [-3.698, -20.767, 11.974], [-3.687, -15.624, 11.952], [-3.735, -12.405, 11.966], [-3.733, -7.118, 11.98], [-3.752, -1.94, 11.951], [-3.733, -17.579, 11.929], [-1.891, -13.056, 11.965], [-1.896, -7.787, 11.993], [-1.894, -2.527, 12.056], [-1.878, -18.178, 11.918], [-1.827, -15.02, 11.962], [-1.854, -9.761, 11.967], [-1.857, -4.5, 11.988], [-1.858, -20.125, 11.894], [-0.922, -10.45, 13.536], [-0.93, -5.05, 13.613], [-0.908, 0.326, 13.542], [-0.906, -15.758, 13.501], [-4.665, -13.125, 13.52], [-4.664, -7.765, 13.571], [-4.727, -2.32, 13.597], [-4.588, -18.207, 13.53], [-0.917, -12.394, 13.495], [-0.899, -7.021, 13.467], [-0.998, -1.71, 13.573], [-0.926, -17.729, 13.555], [-4.64, -15.074, 13.542], [-4.676, -9.72, 13.467], [-4.688, -4.324, 13.491], [-4.563, -20.212, 13.607], [-7.032, -27.635, 15.538], [-6.966, -24.614, 15.774], [-7.094, -21.734, 15.611], [-6.961, -18.783, 15.55], [-7.02, -15.554, 15.876], [-7.01, -12.8, 15.556], [-6.978, -30.405, 15.814], [-9.761, -27.514, 15.79], [-9.686, -24.76, 15.52], [-9.796, -21.649, 15.625], [-9.682, -18.586, 15.889], [-9.745, -15.831, 15.561], [-9.742, -12.545, 15.85], [-9.708, -30.532, 15.54], [-8.387, -28.962, 17.552], [-8.344, -26.038, 17.546], [-8.463, -23.112, 17.491], [-8.285, -20.166, 17.484], [-8.384, -17.071, 17.552], [-8.37, -14.061, 17.542], [-8.361, -11.1, 17.548], [-5.566, -28.97, 17.551], [-5.576, -26.027, 17.548], [-5.587, -23.056, 17.517], [-5.571, -20.118, 17.516], [-5.606, -17.116, 17.536], [-5.542, -14.12, 17.532], [-5.602, -11.141, 17.543], [-6.974, -27.471, 19.343], [-6.974, -24.502, 19.343], [-6.974, -21.533, 19.343], [-6.974, -18.565, 19.343], [-6.974, -15.596, 19.343], [-6.974, -12.627, 19.343], [-6.974, -30.44, 19.343], [-9.768, -27.471, 19.343], [-9.768, -24.502, 19.343], [-9.768, -21.533, 19.343], [-9.768, -18.565, 19.343], [-9.768, -15.596, 19.343], [-9.768, -12.627, 19.343], [-9.768, -30.44, 19.343], [-8.371, -28.956, 21.306], [-8.371, -25.987, 21.306], [-8.371, -23.018, 21.306], [-8.371, -20.049, 21.306], [-8.371, -17.08, 21.306], [-8.371, -14.111, 21.306], [-8.371, -11.142, 21.306], [-5.578, -28.956, 21.306], [-5.578, -25.987, 21.306], [-5.578, -23.018, 21.306], [-5.578, -20.049, 21.306], [-5.578, -17.08, 21.306], [-5.578, -14.111, 21.306], [-5.578, -11.142, 21.306]]}, "run_times": ["search of a film's placings with PET-MAD (152 atoms): 73 s on 16 vCPUs (Intel Xeon).", "r²SCAN+rVV10 relaxation of a slab, 5 runs (56 to 152 atoms): 106 to 630 s each on 16 vCPUs (AMD EPYC, Intel Xeon).", "r²SCAN+rVV10 levels of a slab (152 atoms): 182 s on 16 vCPUs (AMD EPYC)."]}